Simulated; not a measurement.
{"formula": "BaMg2Zn3", "space_group": "Cmcm", "property": "orbital make-up of the electronic states", "method": {"name": "r²SCAN, with Löwdin's projections of the states", "program": "our DFT code", "known_error": "In our tests on 61 crystals, our DFT code and VASP agreed within 0.05 eV on a centre and 1 point on a share nine times in ten, but another choice of orbitals often changes a share by 10 to 60% of itself, and typically moves a centre by 0.1 eV, or by 0.3 for an early metal's d and 0.7 for a metal's p."}, "notes": ["Our DFT code projects the states on free atoms' orbitals, made orthogonal by Löwdin's method, and our own script averages over energy, so counts and shares are approximate.", "A shell's centre is the mean energy of the middle 80% of its filled states, over all its element's atoms, and its marks are the means around their 10% and 90% points. Its count includes its share of the bonds, so a formally empty shell has one too.", "In our tests against measurement (in arXiv:1505.05245 and arXiv:2007.11150), r²SCAN put the d states of Zn and Cd 1.6 to 3.2 eV too high.", "Energies are from the Fermi level, and states are counted down to −17 eV. A shell may have gaps between its marks, so its centre is a mean and needn't be a level. Weight in a distant band can pull a mark far out, and the centre too.", "Densities of states are of both spins, and are converged to about 5%, except beside narrow peaks and in dips. Those at the Fermi level are averaged over about 0.1 eV, so beside a steep edge they take in its tail.", "The empty d shell of Ba is projected on for the shares, and not for the counts.", "The d shell of Ba is wide enough to take in part of the neighbours' states, so its weight at the Fermi level can be too high.", "These states are calculated without spin–orbit coupling, which would split Ba 5p."], "caution": "Some of these results are doubtful; see the notes after them.", "structure": {"cell": {"a": 11.026, "b": 8.617, "c": 5.995}, "sites": [["Ba", "4c", 0, 0.177, 0.25], ["Mg", "8e", 0.2994, 0, 0], ["Zn", "4c", 0, 0.5992, 0.25], ["Zn", "8g", 0.1773, 0.7817, 0.25]], "relaxed_in": "r²SCAN", "starting_structure": "a calculated one from the Open Quantum Materials Database"}, "values": {"filled_shells": {"Ba 5p": {"electrons_per_atom": 6.0, "centre_eV": -14.0, "lower_mark_eV": -14.1, "upper_mark_eV": -13.9}, "Zn 3d": {"electrons_per_atom": 10.0, "centre_eV": -7.35, "lower_mark_eV": -7.7, "upper_mark_eV": -7.1}}, "states_at_the_fermi_level_per_eV_per_atom": 0.5, "mean_states_per_eV_per_atom_in_ranges_from_the_fermi_level": {"−1.5 to 0 eV": 0.45, "−0.3 to 0 eV": 0.5, "0 to 0.3 eV": 0.41, "0 to 1.5 eV": 0.44}, "shares_at_the_fermi_level_percent": {"Ba 5d": 30, "the rest": 69}, "states_at_the_fermi_level_per_eV_per_atom_of_its_element": {"Ba 5d": 0.92, "Zn 3d": 0.005}}, "ground_state": {"method": "r²SCAN", "program": "our DFT code", "energy_above_hull_meV_per_atom": 11, "magnetic_order": "none"}, "notes_on_the_results": {"notes": ["Within 1.5 eV of the Fermi level the density of states, per eV and atom and averaged over about 0.1 eV, is highest (0.67) at +1.40 eV. Within 1.5 eV of the Fermi level it is lowest (0.29) at the lower end of that range.", "The rest of the states lies in shells that aren't named, such as most elements' outer s, or in no orbital, as between the atoms. At the Fermi level it is so large that the named shells are a poor description. Most metals' empty p shells aren't projected on, so their neighbours' counts and shares take in part of that weight."]}, "run_times": {"this_property": ["Our DFT code, r²SCAN single point with density of states, 2 runs (12 atoms, 6×6×6 k-mesh, 1,100-point k-mesh for the density of states): 35 to 43 s each on 16 vCPUs.", "Of these, the runs added for the analysis of the shells (methods run: r²SCAN) used 9.3 vCPU-minutes.", "Of these, the runs added for the analysis of the Fermi level (methods run: r²SCAN) used 11 vCPU-minutes.", "A calculation may also rest on runs that weren't added for it."]}}